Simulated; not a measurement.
{"formula": "CaSnSeS", "space_group": "Pmm2", "property": "Seebeck coefficient against doping and temperature", "of": {"carriers": "holes"}, "method": {"name": "Boltzmann equation at a constant relaxation time, on r²SCAN's bands with spin–orbit coupling and without rVV10", "program": "The DFT code and BoltzTraP2 26.3.1", "known_error": "In our tests on six undoped semimetals at 300 K, it had the wrong sign in four, and missed the measured coefficients by 9 to 177 μV/K. In later tests with the DFT code on ScAs and WSi₂, whose bands overlap by over 1 eV, it had the right signs, and missed their small coefficients by up to 7 μV/K. In our tests on 18 doped crystals with gaps under 1 eV in r²SCAN, it missed 76 measured coefficients by 24 μV/K in the median, and nine in ten by under 100."}, "notes": ["BoltzTraP2 interpolated the bands from 430 k-points that symmetry leaves distinct, and misses further points near the edges by about 2 meV.", "The undoped values hang on the gap, and the coefficient above all on the assumption that electrons and holes have the same relaxation time.", "Each mass is that of one parabolic band with as many holes and the same conductivity or Seebeck coefficient. Those are of the holes alone, and count the undoped crystal's own among them.", "The values without an axis are for grains of all orientations side by side.", "While one sign of carrier conducts, the coefficient depends on how the relaxation time changes with energy, and not on its length. The second set of values has scattering in proportion to the density of states, which in doped crystals missed measurements by more, nearly always falling short, and sometimes had the wrong sign.", "Doping only moves the Fermi level in the static crystal's bands, which is crude at 10²¹ per cm³. Phonon drag and polarons are left out, and whether the crystal can be so doped or so heated isn't calculated.", "The remaining notes are on the crystal's structure and ground state.", "With spin–orbit coupling a gap in r²SCAN+rVV10 is usually too narrow, so it needn't be nearer the real one than the gap without."], "caution": "Some of these results are doubtful; see the notes after them.", "structure": {"cell": {"a": 4.124, "b": 5.866, "c": 4.182}, "sites": [["Ca", "1a", 0, 0, 0], ["Sn", "1d", 0.5, 0.5, 0.4677], ["Se", "1c", 0.5, 0, 0.497], ["S", "1b", 0, 0.5, 0.033]], "relaxed_in": "r²SCAN+rVV10", "starting_structure": "a calculated one from the Alexandria database"}, "values": {"net_doping_per_cm3": [1e+18, 1e+19, 1e+20, 1e+21], "seebeck_coefficient_microvolt_per_K": {"300 K": [108, 93, 38, null], "600 K": [65, 143, 81, null], "900 K": [47, 119, 126, null]}, "seebeck_coefficient_with_scattering_by_density_of_states_microvolt_per_K": {"300 K": [67, 15, 1, null], "600 K": [48, 42, 6, null], "900 K": [42, 46, 15, null]}, "seebeck_coefficient_by_axis_microvolt_per_K": {"a": {"300 K": [95, 82, 38, null], "600 K": [12, 124, 80, null], "900 K": [-27, 67, 123, null]}, "b": {"300 K": [149, 98, 40, null], "600 K": [159, 164, 85, null], "900 K": [163, 186, 133, null]}, "c": {"300 K": [60, 93, 33, null], "600 K": [-5, 121, 71, null], "900 K": [-27, 60, 112, null]}}, "conductivity_over_relaxation_time_1e18_per_ohm_m_s": {"300 K": [0.52, 2.7, 16, null], "600 K": [1.3, 2.6, 15, null], "900 K": [2.8, 3.4, 14, null]}, "conductivity_over_relaxation_time_by_axis_1e18_per_ohm_m_s": {"a": {"300 K": [0.44, 1.9, 11, null], "600 K": [1.1, 1.9, 10, null], "900 K": [2.4, 2.6, 9.9, null]}, "b": {"300 K": [0.68, 3.9, 25, null], "600 K": [1.6, 3.7, 24, null], "900 K": [3.2, 4.6, 23, null]}, "c": {"300 K": [0.44, 2.2, 11, null], "600 K": [1.3, 2.1, 11, null], "900 K": [2.7, 2.9, 9.9, null]}}, "undoped_seebeck_coefficient_microvolt_per_K": {"300 K": 19, "600 K": 38, "900 K": 36}, "undoped_seebeck_coefficient_with_scattering_by_density_of_states_microvolt_per_K": {"300 K": 68, "600 K": 45, "900 K": 41}, "undoped_seebeck_coefficient_by_axis_microvolt_per_K": {"a": {"300 K": 6, "600 K": -17, "900 K": -39}, "b": {"300 K": 106, "600 K": 147, "900 K": 158}, "c": {"300 K": -63, "600 K": -34, "900 K": -37}}, "undoped_conductivity_over_relaxation_time_1e18_per_ohm_m_s": {"300 K": 0.41, "600 K": 1.3, "900 K": 2.7}, "undoped_conductivity_over_relaxation_time_by_axis_1e18_per_ohm_m_s": {"a": {"300 K": 0.35, "600 K": 1.1, "900 K": 2.4}, "b": {"300 K": 0.45, "600 K": 1.5, "900 K": 3.1}, "c": {"300 K": 0.42, "600 K": 1.3, "900 K": 2.7}}, "undoped_carriers_of_each_sign_per_cm3": {"300 K": 6.8e+17, "600 K": 3e+18, "900 K": 8.2e+18}, "fermi_level_below_the_valence_band_top_eV": {"300 K": [0.03, 0.14, 0.36, null], "600 K": [0.03, 0.11, 0.35, null], "900 K": [0.03, 0.08, 0.31, null]}, "conductivity_mass_in_electron_masses": {"300 K": [0.081, 0.11, 0.18, null], "600 K": [0.11, 0.12, 0.19, null], "900 K": [0.14, 0.15, 0.2, null]}, "seebeck_mass_in_electron_masses": {"300 K": [0.098, 0.15, 0.27, null], "600 K": [0.15, 0.17, 0.3, null], "900 K": [0.21, 0.22, 0.35, null]}, "highest_power_factor_over_relaxation_time_1e10_W_per_m_K2_s": {"300 K": 3.6, "600 K": 17, "900 K": 39}, "doping_at_that_power_factor_per_cm3": {"300 K": 2e+20, "600 K": 3e+20, "900 K": 3e+20}, "seebeck_coefficient_at_that_power_factor_microvolt_per_K": {"300 K": 35, "600 K": 74, "900 K": 105}, "with_a_coefficient_of_at_least_100_microvolt_per_K": {"highest_power_factor_over_relaxation_time_1e10_W_per_m_K2_s": {"300 K": 2.2, "600 K": 8.2}, "doping_at_that_power_factor_per_cm3": {"300 K": 8e+18, "600 K": 4e+19}, "seebeck_coefficient_at_that_power_factor_microvolt_per_K": {"300 K": 100, "600 K": 101}}, "gap_of_these_bands_eV": 0.02}, "ground_state": {"method": "r²SCAN+rVV10", "program": "dft", "energy_above_hull_meV_per_atom": 82, "magnetic_order": "none"}, "notes_on_the_results": {"notes": ["The undoped crystal's own electrons and holes change the coefficient by 10 μV/K or more up to 10¹⁸ per cm³ at 300 K, up to 10¹⁹ at 600 K and up to 10¹⁹ at 900 K, and the second set's often at heavier doping and lower temperature too. Those values hang on the gap, and on giving electrons and holes the same relaxation time. r²SCAN usually makes a gap too narrow. HSE06 gives these bands a gap of 0.13 eV.", "The bands have a gap of 0.02 eV, against a gap of 0.13 eV without spin–orbit coupling. A narrow gap or an overlap can change much with the method, and these results with it.", "Within 0.3 eV of their top, the valence bands have maxima at a point near k = (0.49, 0.5, 0) (one valley, in one spin–orbit branch), at a point near k = (0.04, 0.5, 0.5) (2 valleys, in one spin–orbit branch, 0.06 eV lower) and at a point near k = (0.04, 0.5, 0.5) (2 valleys, in one spin–orbit branch, 0.12 eV lower). Here k is in the reciprocal axes of the conventional cell. Valleys with a barrier of under 15 meV between them count as one. Where the coupling parts the spins, a valley that is named for a point may lie beside it.", "A null Seebeck coefficient at one doping is where the Fermi level would lie over 0.5 eV beyond the gap, which wasn't calculated.", "The highest power factor is sought among the dopings of 10¹⁷ to 10²¹ per cm³ that give the coefficient the carriers' own sign, and leave the Fermi level within 0.5 eV of the gap. At 300, 600 and 900 K it is still rising at one of those limits. At 300 and 600 K its coefficient is under 100 μV/K in size, so the carriers' own conduction of heat would leave a poor thermoelectric.", "The remaining notes are on the crystal's structure and ground state.", "In r²SCAN+rVV10, a gap as narrow as this crystal's is often half the real one, or less."]}, "run_times": {"this_property": ["r²SCAN single point, 2 runs (4 atoms): 7 s (96 k-points) and 10 s (392 k-points) on 4 vCPUs (AMD EPYC).", "r²SCAN single point with band energies, 3 runs (4 atoms, 216 k-points): from 8 s (bands at 11 k-points) to 22 s (bands at 222 k-points) on 4 vCPUs (AMD EPYC), summing to 39 s.", "r²SCAN+SOC single point with band energies, 4 runs (4 atoms, 200 k-points): from 13 s (bands at 80 k-points) to 18 s (bands at 106 k-points) on 16 vCPUs (Intel Xeon), summing to 61 s.", "BoltzTraP2, band interpolation and Boltzmann transport (4 atoms, 6 bands, 430 irreducible k-points): 26 s on 4 vCPUs (AMD EPYC).", "BoltzTraP2, band interpolation and search for valleys (4 atoms, 6 bands, 430 irreducible k-points): 25 s on 4 vCPUs (AMD EPYC).", "Together these used 23 vCPU-minutes."]}}